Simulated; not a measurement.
{"formula": "Ca3Pd4Al7", "space_group": "C2/m", "property": "plasma frequency and Fermi velocity", "method": {"name": "r²SCAN", "program": "The DFT code and BoltzTraP2 26.3.1", "known_error": "In our tests on 28 metals, its plasma frequencies missed the measured ones by 13% in the median and were mostly too high, most of all in the magnets Fe and FeSn, at 1.7 and 2.6 times the measured."}, "notes": ["BoltzTraP2 interpolated the bands from 13338 irreducible k-points. The sums over the Fermi surface are at 300 K, without spin–orbit coupling. The plasma frequency is Drude's, unscreened. All electrons are taken to have one mean free path λ, which isn't calculated. Correlations that make electrons heavier are left out."], "structure": {"cell": {"a": 15.502, "b": 4.301, "c": 9.442, "beta": 123.96}, "sites": [["Ca", "2a", 0, 0, 0], ["Ca", "4i", 0.3047, 0, 0.3028], ["Pd", "4i", 0.1139, 0, 0.8328], ["Pd", "4i", 0.3357, 0, 0.7087], ["Al", "2c", 0, 0, 0.5], ["Al", "4i", 0.1474, 0, 0.4182], ["Al", "4i", 0.3169, 0, 0.9783], ["Al", "4i", 0.4966, 0, 0.7038]], "relaxed_in": "r²SCAN", "starting_structure": "a calculated one from the Alexandria database"}, "values": {"plasma_frequency_eV": 4.01, "rms_fermi_velocity_1e5_m_per_s": 5.8, "resistivity_times_mean_free_path_1e-16_ohm_m2": 18.8, "lowest_plasma_frequency_eV": 2.69, "highest_plasma_frequency_eV": 5.0, "resistivity_times_mean_free_path_along_best_axis_1e-16_ohm_m2": 12.5, "resistivity_times_mean_free_path_along_worst_axis_1e-16_ohm_m2": 37.1}, "ground_state": {"method": "r²SCAN", "program": "dft", "energy_above_hull_meV_per_atom": 52, "magnetic_order": "none"}, "notes_on_the_results": {"notes": ["The plasma frequency is 5.00 eV along b, 4.00 normal to the bc plane and 2.69 along c, with a root mean square of 4.01. On their own k-mesh, these sums have 0.34 states per eV and atom at the Fermi level.", "The resistivity times λ is 12.5 × 10⁻¹⁶ Ω m² along b, 18.9 at 4° from the normal to the bc plane and 37.1 at 4° from c, with a harmonic mean of 18.8."]}, "run_times": {"this_property": ["r²SCAN single point with band energies, 26 runs (14 atoms, 189 k-points): from 11 s (bands at 85 k-points) to 43 s (bands at 1,148 k-points) on 16 vCPUs (AMD EPYC), summing to 13 min.", "BoltzTraP2, band interpolation and Boltzmann transport, 4 runs (14 atoms, 8 bands): from 4 s (85 irreducible k-points) to 16 s (1,566 irreducible k-points) on 4 vCPUs (AMD EPYC), summing to 33 s.", "BoltzTraP2, band interpolation and Boltzmann transport, 2 runs (14 atoms, 8 bands): 43 s (4,591 irreducible k-points) and 7.8 min (13,338 irreducible k-points) on 32 vCPUs (AMD EPYC).", "Together these used 8.1 vCPU-hours."]}}